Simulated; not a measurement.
{"material": "amorphous B₂O₃ on InP", "family": "amorphous insulators on silicon, germanium and other cubic channels", "design": {"channel": "InP", "host": "B", "guest": null, "share": 0.3, "nitrogen": 0}, "what": "one periodic stack of amorphous B₂O₃ and InP(001), with two interfaces", "formula": "In48B72O120P40", "method": "A stack is periodic, with two abrupt interfaces on InP(001), and has no native oxide, interlayer, hydrogen or fixed charge. Both of the channel's faces end in In. The insulator has just enough extra anions to take the electrons of the faces' cut bonds. The insulator was melted and quenched between the faces by the learned potential PET-MAD, with every mass set to 25 u, under restraints that keep the channel whole, its back bonds free of anions, the anions apart and the film unpolarised. Then r²SCAN relaxed it for up to about eight steps at one k-point, with the channel's inner planes held, and lined up the two sides by the potentials at their atoms. The insulator's edges are medians over 6 cells of the glass alone, which PET-MAD quenched and r²SCAN relaxed. They are from PBE0 with 1/ε∞ of exact exchange, in one snapshot of PET-MAD's zero-point and 300 K vibrations. The channel's edges are HSE06's at r²SCAN's lattice, with the valence edge raised as spin–orbit coupling raises r²SCAN's. The code is our DFT code, but for the channel's lattice and spin–orbit shift and the glass's ε∞, which are VASP's.", "check_against_measurements": {"summary": "This method failed its check, against internal photoemission from one group on 12 channels and photoemission from seven groups on silicon. Between channels, a change in the insulator's conduction edge over the channel's valence edge was 0.68 eV off (root mean square), where 0.5 was allowed and predicting no change gives 0.70. A change of insulator was 0.69 eV off for electrons, against 0.64, and 0.87 for holes, against 0.92. Without silica, both were about twice as far off as predicting no change. Against internal photoemission, the conduction edges of insulators other than silica lay 0.5 eV too low on silicon, on average, and 0.5 eV too high on germanium. Barriers for holes were 0.7 eV too high on average, and Al₂O₃'s and HfO₂'s on silicon 0.9 to 2.3 eV too high. Nine of the alloy channels weren't compared, SiGe among them. The channel's gap, which the barrier for electrons subtracts, is unchecked, as are the density, the permittivity and the bonds.", "properties": {}}, "caveats": ["The potential feels no long-range field, and it sets where the ions near the interface end up, and so the interface's dipole. Melting eight pairs again in r²SCAN moved their mean barriers by up to 0.7 eV, and the standard errors leave that out.", "A stack has a gap if r²SCAN gives it over 0.3 eV at its one k-point. The others are averaged in, and the mean is unsound if they are the majority.", "By our own rule, a cell is partly crystallised if its cations' strongest Bragg peak is over half a perfect crystal's. Glassy ones have 0.15 to 0.4 of it, and some lie between.", "The hybrid's gaps of these glasses can miss those of real films by about 2 eV either way. Silica's is 9.9 eV against a measured 8.9 (Afanas'ev and Stesmans, 2000)."], "this_stack": {"electron_barrier_ev": 5.095, "hole_barrier_ev": 3.959, "r2scan_gap_at_one_k_point_ev": 1.931}, "mean_of_all_stacks": {"electron_barrier_ev": 5.051, "hole_barrier_ev": 4.004, "percent_with_a_gap": 100.0}, "partly_crystallised": false, "strongest_bragg_peak_of_the_cations": 0.13, "mean_atom_of_the_channel_faces": {"bonds_to_insulator_anions": 2.562, "bonds_to_insulator_cations": 0.062, "bonds_along_the_face": 0.0, "share_with_under_four_bonds": 0.0}, "largest_force_left_ev_angstrom": 0.177, "quench_ps": 13.8, "structure_from_learned_potential": {"lattice_angstrom": [[11.81, 0.0, 0.0], [0.0, 11.81, 0.0], [0.0, 0.0, 35.251]], "sites_fractional": [["In", 0.0317, 0.9873, 0.4125], ["In", 0.231, 0.2367, 0.4131], ["In", 0.9569, 0.4807, 0.4279], ["In", 0.3046, 0.7568, 0.4274], ["In", 0.4969, 0.0013, 0.4129], ["In", 0.7596, 0.2325, 0.408], ["In", 0.5038, 0.5297, 0.4241], ["In", 0.7259, 0.7296, 0.4239], ["P", 0.1026, 0.3758, 0.3798], ["P", 0.3757, 0.1303, 0.3731], ["P", 0.1494, 0.8533, 0.376], ["P", 0.3753, 0.6179, 0.3757], ["P", 0.6239, 0.3757, 0.38], ["P", 0.8922, 0.1078, 0.373], ["P", 0.6229, 0.8669, 0.3769], ["P", 0.8684, 0.6249, 0.3817], ["In", 0.9996, 0.2498, 0.3333], ["In", 0.2493, 0.9964, 0.3343], ["In", 0.0015, 0.7487, 0.3369], ["In", 0.2419, 0.4932, 0.3368], ["In", 0.5054, 0.2571, 0.3346], ["In", 0.7477, 0.9936, 0.3346], ["In", 0.4961, 0.746, 0.3341], ["In", 0.7474, 0.4991, 0.3365], ["P", 0.125, 0.125, 0.2931], ["P", 0.375, 0.375, 0.2931], ["P", 0.125, 0.625, 0.2931], ["P", 0.375, 0.875, 0.2931], ["P", 0.625, 0.125, 0.2931], ["P", 0.875, 0.375, 0.2931], ["P", 0.625, 0.625, 0.2931], ["P", 0.875, 0.875, 0.2931], ["In", 0.0, 0.0, 0.2513], ["In", 0.25, 0.25, 0.2513], ["In", 0.0, 0.5, 0.2513], ["In", 0.25, 0.75, 0.2513], ["In", 0.5, 0.0, 0.2513], ["In", 0.75, 0.25, 0.2513], ["In", 0.5, 0.5, 0.2513], ["In", 0.75, 0.75, 0.2513], ["P", 0.125, 0.375, 0.2094], ["P", 0.375, 0.125, 0.2094], ["P", 0.125, 0.875, 0.2094], ["P", 0.375, 0.625, 0.2094], ["P", 0.625, 0.375, 0.2094], ["P", 0.875, 0.125, 0.2094], ["P", 0.625, 0.875, 0.2094], ["P", 0.875, 0.625, 0.2094], ["In", 0.0, 0.25, 0.1675], ["In", 0.25, 0.0, 0.1675], ["In", 0.0, 0.75, 0.1675], ["In", 0.25, 0.5, 0.1675], ["In", 0.5, 0.25, 0.1675], ["In", 0.75, 0.0, 0.1675], ["In", 0.5, 0.75, 0.1675], ["In", 0.75, 0.5, 0.1675], ["P", 0.125, 0.125, 0.1256], ["P", 0.375, 0.375, 0.1256], ["P", 0.125, 0.625, 0.1256], ["P", 0.375, 0.875, 0.1256], ["P", 0.625, 0.125, 0.1256], ["P", 0.875, 0.375, 0.1256], ["P", 0.625, 0.625, 0.1256], ["P", 0.875, 0.875, 0.1256], ["In", 0.0043, 0.9918, 0.0826], ["In", 0.2544, 0.2477, 0.0853], ["In", 0.0039, 0.4969, 0.0863], ["In", 0.251, 0.7506, 0.0837], ["In", 0.5042, 0.996, 0.0844], ["In", 0.7497, 0.2495, 0.0822], ["In", 0.5006, 0.5004, 0.0823], ["In", 0.7483, 0.7532, 0.0838], ["P", 0.127, 0.3726, 0.0449], ["P", 0.3906, 0.1348, 0.0447], ["P", 0.1199, 0.8594, 0.0409], ["P", 0.3842, 0.6349, 0.0406], ["P", 0.6272, 0.3774, 0.0387], ["P", 0.8747, 0.1183, 0.0404], ["P", 0.6194, 0.8685, 0.0398], ["P", 0.8864, 0.6286, 0.0472], ["In", 0.0135, 0.2414, 0.0036], ["In", 0.2629, 0.995, 0.0152], ["In", 0.9869, 0.7154, 0.9906], ["In", 0.2478, 0.5088, 0.0074], ["In", 0.5046, 0.2545, 0.9956], ["In", 0.7324, 0.007, 0.0009], ["In", 0.5107, 0.7437, 0.9906], ["In", 0.7719, 0.5032, 0.0047], ["O", 0.6285, 0.6743, 0.8555], ["O", 0.5125, 0.256, 0.5789], ["O", 0.7829, 0.9524, 0.6517], ["O", 0.4786, 0.7207, 0.4463], ["O", 0.3138, 0.9629, 0.5738], ["B", 0.1021, 0.6515, 0.4642], ["O", 0.0834, 0.5111, 0.574], ["O", 0.2289, 0.313, 0.9295], ["O", 0.7183, 0.0958, 0.9133], ["O", 0.4515, 0.6407, 0.7261], ["B", 0.421, 0.0447, 0.648], ["O", 0.1611, 0.9565, 0.6172], ["O", 0.1924, 0.0801, 0.8539], ["B", 0.8653, 0.8895, 0.6713], ["B", 0.2807, 0.7103, 0.6693], ["B", 0.406, 0.9176, 0.5918], ["B", 0.5127, 0.6666, 0.8538], ["O", 0.7388, 0.3964, 0.7353], ["B", 0.829, 0.0686, 0.5041], ["B", 0.4239, 0.7668, 0.9087], ["O", 0.8613, 0.3811, 0.9121], ["O", 0.2986, 0.3848, 0.5083], ["B", 0.5206, 0.1764, 0.6073], ["B", 0.2001, 0.3616, 0.7885], ["O", 0.7221, 0.6846, 0.9138], ["B", 0.5419, 0.7685, 0.4757], ["B", 0.0079, 0.7697, 0.5842], ["O", 0.78, 0.5426, 0.7689], ["B", 0.6794, 0.722, 0.5868], ["B", 0.0731, 0.4153, 0.6796], ["B", 0.3256, 0.9059, 0.948], ["O", 0.4575, 0.4545, 0.4749], ["B", 0.2391, 0.5584, 0.7877], ["O", 0.8786, 0.1548, 0.4833], ["O", 0.9615, 0.6729, 0.5706], ["O", 0.7644, 0.8855, 0.8152], ["B", 0.7457, 0.5363, 0.6237], ["O", 0.3253, 0.3508, 0.4412], ["B", 0.1343, 0.0709, 0.8197], ["O", 0.1563, 0.4103, 0.651], ["O", 0.4947, 0.5112, 0.6465], ["O", 0.9615, 0.4236, 0.6761], ["B", 0.5063, 0.233, 0.541], ["O", 0.819, 0.1635, 0.6067], ["B", 0.5241, 0.4308, 0.5124], ["O", 0.7729, 0.3615, 0.8039], ["B", 0.3291, 0.3173, 0.9508], ["B", 0.7241, 0.9795, 0.9171], ["O", 0.0202, 0.071, 0.8213], ["O", 0.9697, 0.5068, 0.8352], ["O", 0.8828, 0.3164, 0.4439], ["O", 0.47, 0.1248, 0.5311], ["B", 0.701, 0.5163, 0.4807], ["B", 0.917, 0.2234, 0.6091], ["O", 0.4393, 0.7374, 0.8715], ["O", 0.8981, 0.5051, 0.546], ["O", 0.6827, 0.4504, 0.639], ["B", 0.0715, 0.4917, 0.8177], ["B", 0.2339, 0.1485, 0.7645], ["B", 0.9442, 0.0557, 0.7923], ["B", 0.1141, 0.203, 0.5853], ["O", 0.7273, 0.2307, 0.6619], ["B", 0.7238, 0.1747, 0.6281], ["O", 0.8392, 0.1032, 0.7952], ["B", 0.9091, 0.4256, 0.6406], ["O", 0.1439, 0.4227, 0.7117], ["O", 0.3317, 0.0822, 0.4842], ["B", 0.3423, 0.4371, 0.5411], ["O", 0.0828, 0.6844, 0.9169], ["O", 0.9477, 0.8169, 0.5097], ["O", 0.2158, 0.6619, 0.4643], ["O", 0.0352, 0.3313, 0.9425], ["O", 0.2696, 0.6997, 0.708], ["B", 0.7195, 0.6481, 0.8772], ["O", 0.6663, 0.564, 0.4467], ["O", 0.7171, 0.9163, 0.884], ["B", 0.0181, 0.7433, 0.8907], ["O", 0.6486, 0.1073, 0.7736], ["O", 0.6341, 0.4808, 0.509], ["O", 0.4521, 0.4711, 0.5423], ["B", 0.7582, 0.3323, 0.9028], ["O", 0.4279, 0.1454, 0.6279], ["O", 0.6354, 0.1412, 0.9738], ["O", 0.5256, 0.0347, 0.4743], ["O", 0.9671, 0.694, 0.861], ["B", 0.8738, 0.4495, 0.5145], ["O", 0.3485, 0.4032, 0.9764], ["B", 0.5748, 0.1273, 0.7443], ["O", 0.8651, 0.7902, 0.6493], ["O", 0.2705, 0.4507, 0.5708], ["B", 0.135, 0.0482, 0.9533], ["O", 0.4749, 0.8415, 0.5749], ["B", 0.1652, 0.8423, 0.6259], ["O", 0.7366, 0.9252, 0.95], ["B", 0.8873, 0.2698, 0.4799], ["O", 0.236, 0.985, 0.9512], ["O", 0.86, 0.5249, 0.6292], ["B", 0.3022, 0.0979, 0.8575], ["B", 0.0106, 0.9113, 0.9302], ["O", 0.2757, 0.1232, 0.7293], ["B", 0.9205, 0.3663, 0.9446], ["O", 0.3351, 0.457, 0.6835], ["O", 0.8182, 0.503, 0.484], ["O", 0.6613, 0.1087, 0.4359], ["O", 0.8026, 0.581, 0.8611], ["O", 0.6198, 0.7224, 0.5536], ["B", 0.6997, 0.3796, 0.8334], ["O", 0.8811, 0.3664, 0.9807], ["B", 0.3891, 0.5324, 0.6591], ["O", 0.1796, 0.0746, 0.441], ["O", 0.2748, 0.4486, 0.7824], ["O", 0.0978, 0.7649, 0.6083], ["O", 0.7133, 0.825, 0.6012], ["B", 0.7511, 0.6492, 0.9492], ["B", 0.2218, 0.0158, 0.5909], ["O", 0.4695, 0.5886, 0.829], ["O", 0.1339, 0.1213, 0.9833], ["O", 0.7217, 0.3293, 0.8673], ["B", 0.6417, 0.0705, 0.4715], ["O", 0.0501, 0.5499, 0.4698], ["O", 0.3339, 0.9336, 0.4391], ["B", 0.1577, 0.4216, 0.5727], ["B", 0.5372, 0.5129, 0.8101], ["O", 0.9257, 0.9145, 0.4512], ["B", 0.5381, 0.5776, 0.7398], ["O", 0.8886, 0.0042, 0.5284], ["B", 0.9841, 0.5612, 0.5645], ["B", 0.7415, 0.9043, 0.8484], ["B", 0.7739, 0.4241, 0.7723], ["O", 0.0997, 0.3825, 0.8073], ["B", 0.9694, 0.8272, 0.4717], ["O", 0.3373, 0.6312, 0.6483], ["O", 0.1191, 0.5933, 0.9737], ["O", 0.4024, 0.1177, 0.8619], ["O", 0.3515, 0.8596, 0.9142], ["B", 0.2789, 0.0253, 0.4548], ["O", 0.6531, 0.7961, 0.471], ["O", 0.4049, 0.0431, 0.6858], ["O", 0.6237, 0.1298, 0.6152], ["B", 0.7575, 0.0727, 0.7692], ["O", 0.4646, 0.0952, 0.7478], ["O", 0.1436, 0.5794, 0.8091], ["B", 0.3826, 0.0898, 0.7202], ["B", 0.1356, 0.3779, 0.9287], ["O", 0.7127, 0.0543, 0.5008], ["O", 0.533, 0.306, 0.513], ["O", 0.047, 0.0244, 0.9301], ["O", 0.4695, 0.7056, 0.9367], ["O", 0.0073, 0.857, 0.8958], ["O", 0.195, 0.0626, 0.7868], ["B", 0.7194, 0.5135, 0.7362], ["O", 0.9753, 0.9951, 0.7607], ["O", 0.1985, 0.1245, 0.5801], ["B", 0.1119, 0.5866, 0.9345], ["O", 0.5364, 0.5103, 0.7715], ["B", 0.9145, 0.5939, 0.8525], ["O", 0.4873, 0.795, 0.5093], ["O", 0.2962, 0.6437, 0.7708], ["B", 0.8958, 0.9732, 0.7334], ["B", 0.9288, 0.898, 0.5368], ["O", 0.6373, 0.5747, 0.7187], ["O", 0.2284, 0.2568, 0.7771], ["O", 0.3779, 0.8852, 0.9819], ["B", 0.2258, 0.4293, 0.6826], ["O", 0.7874, 0.0109, 0.7375], ["O", 0.2361, 0.8053, 0.6535], ["O", 0.6951, 0.2856, 0.9321], ["O", 0.0368, 0.748, 0.4546], ["O", 0.9625, 0.8731, 0.5729], ["O", 0.4307, 0.9446, 0.6289], ["O", 0.0144, 0.1671, 0.601], ["O", 0.8593, 0.6132, 0.9585], ["O", 0.6702, 0.6365, 0.9776], ["O", 0.9012, 0.3363, 0.5111], ["B", 0.5275, 0.7883, 0.5456], ["B", 0.7805, 0.8523, 0.6303], ["B", 0.3549, 0.3933, 0.4748], ["O", 0.4058, 0.2334, 0.9488], ["O", 0.1248, 0.3113, 0.5725], ["B", 0.5775, 0.4336, 0.6536], ["B", 0.3392, 0.6582, 0.7353], ["O", 0.135, 0.488, 0.9157], ["O", 0.9152, 0.3366, 0.6171], ["O", 0.6003, 0.4383, 0.8308], ["O", 0.9811, 0.8658, 0.9637], ["B", 0.4402, 0.0803, 0.4976], ["O", 0.5595, 0.3396, 0.6757], ["B", 0.634, 0.2531, 0.6842], ["O", 0.9273, 0.9122, 0.7021], ["O", 0.6999, 0.6234, 0.6048], ["O", 0.6115, 0.1821, 0.7129], ["B", 0.6802, 0.1727, 0.9392]]}, "structure_after_r2scan": {"lattice_angstrom": [[11.81, 0.0, 0.0], [0.0, 11.81, 0.0], [0.0, 0.0, 35.251]], "sites_fractional": [["In", 0.0184, 0.9842, 0.4101], ["In", 0.2303, 0.2383, 0.4146], ["In", 0.9696, 0.4943, 0.4217], ["In", 0.3071, 0.7542, 0.4311], ["In", 0.491, 0.0039, 0.4094], ["In", 0.7564, 0.243, 0.4101], ["In", 0.5198, 0.5431, 0.4245], ["In", 0.749, 0.7577, 0.4266], ["P", 0.1068, 0.375, 0.3786], ["P", 0.3692, 0.1338, 0.3717], ["P", 0.1431, 0.8488, 0.3769], ["P", 0.375, 0.6211, 0.3781], ["P", 0.6216, 0.3816, 0.38], ["P", 0.886, 0.1148, 0.3743], ["P", 0.6235, 0.8687, 0.3773], ["P", 0.8654, 0.6324, 0.3794], ["In", 0.0002, 0.2497, 0.3331], ["In", 0.2445, 0.9928, 0.3349], ["In", 0.9994, 0.7474, 0.336], ["In", 0.2449, 0.4952, 0.3371], ["In", 0.5055, 0.2584, 0.3348], ["In", 0.7465, 0.9945, 0.3347], ["In", 0.4966, 0.7462, 0.3349], ["In", 0.7482, 0.5002, 0.3363], ["P", 0.125, 0.125, 0.2931], ["P", 0.375, 0.375, 0.2931], ["P", 0.125, 0.625, 0.2931], ["P", 0.375, 0.875, 0.2931], ["P", 0.625, 0.125, 0.2931], ["P", 0.875, 0.375, 0.2931], ["P", 0.625, 0.625, 0.2931], ["P", 0.875, 0.875, 0.2931], ["In", 0.0, 0.0, 0.2513], ["In", 0.25, 0.25, 0.2513], ["In", 0.0, 0.5, 0.2513], ["In", 0.25, 0.75, 0.2513], ["In", 0.5, 0.0, 0.2513], ["In", 0.75, 0.25, 0.2513], ["In", 0.5, 0.5, 0.2513], ["In", 0.75, 0.75, 0.2513], ["P", 0.125, 0.375, 0.2094], ["P", 0.375, 0.125, 0.2094], ["P", 0.125, 0.875, 0.2094], ["P", 0.375, 0.625, 0.2094], ["P", 0.625, 0.375, 0.2094], ["P", 0.875, 0.125, 0.2094], ["P", 0.625, 0.875, 0.2094], ["P", 0.875, 0.625, 0.2094], ["In", 0.0, 0.25, 0.1675], ["In", 0.25, 0.0, 0.1675], ["In", 0.0, 0.75, 0.1675], ["In", 0.25, 0.5, 0.1675], ["In", 0.5, 0.25, 0.1675], ["In", 0.75, 0.0, 0.1675], ["In", 0.5, 0.75, 0.1675], ["In", 0.75, 0.5, 0.1675], ["P", 0.125, 0.125, 0.1256], ["P", 0.375, 0.375, 0.1256], ["P", 0.125, 0.625, 0.1256], ["P", 0.375, 0.875, 0.1256], ["P", 0.625, 0.125, 0.1256], ["P", 0.875, 0.375, 0.1256], ["P", 0.625, 0.625, 0.1256], ["P", 0.875, 0.875, 0.1256], ["In", 0.9999, 0.9952, 0.0825], ["In", 0.2541, 0.2476, 0.0859], ["In", 0.0048, 0.4951, 0.0866], ["In", 0.2491, 0.7528, 0.0834], ["In", 0.5041, 0.9964, 0.0834], ["In", 0.7486, 0.2494, 0.0816], ["In", 0.5013, 0.501, 0.0824], ["In", 0.7447, 0.7548, 0.0837], ["P", 0.1256, 0.3686, 0.0448], ["P", 0.3895, 0.1375, 0.0444], ["P", 0.1152, 0.8622, 0.0402], ["P", 0.3868, 0.6397, 0.0411], ["P", 0.6244, 0.3762, 0.0383], ["P", 0.8724, 0.1191, 0.0388], ["P", 0.6214, 0.8718, 0.0373], ["P", 0.879, 0.6227, 0.0489], ["In", 0.0106, 0.2419, 0.0019], ["In", 0.2523, 0.0072, 0.0149], ["In", 0.9807, 0.72, 0.9958], ["In", 0.2524, 0.506, 0.0111], ["In", 0.5006, 0.2554, 0.994], ["In", 0.7428, 0.0007, 0.9956], ["In", 0.5155, 0.7409, 0.9898], ["In", 0.7702, 0.4989, 0.0039], ["O", 0.6511, 0.7127, 0.8529], ["O", 0.4837, 0.261, 0.5754], ["O", 0.7267, 0.9828, 0.6634], ["O", 0.4796, 0.7214, 0.4497], ["O", 0.3274, 0.0336, 0.581], ["B", 0.0931, 0.6643, 0.4651], ["O", 0.1229, 0.5733, 0.5712], ["O", 0.2286, 0.3354, 0.9293], ["O", 0.713, 0.1191, 0.9105], ["O", 0.4584, 0.7034, 0.7247], ["B", 0.446, 0.0823, 0.6519], ["O", 0.1482, 0.0102, 0.6087], ["O", 0.1749, 0.1123, 0.8569], ["B", 0.8286, 0.9371, 0.6775], ["B", 0.2981, 0.7878, 0.6635], ["B", 0.4165, 0.9701, 0.5935], ["B", 0.5348, 0.7207, 0.8522], ["O", 0.7477, 0.4513, 0.7395], ["B", 0.8092, 0.1008, 0.5014], ["B", 0.4217, 0.7898, 0.9092], ["O", 0.8547, 0.3871, 0.9101], ["O", 0.3116, 0.397, 0.5097], ["B", 0.5311, 0.2122, 0.6063], ["B", 0.2114, 0.4126, 0.7786], ["O", 0.7144, 0.6913, 0.9154], ["B", 0.5435, 0.778, 0.4773], ["B", 0.0141, 0.8137, 0.5778], ["O", 0.7662, 0.5979, 0.7753], ["B", 0.6701, 0.7584, 0.5897], ["B", 0.1002, 0.4725, 0.6706], ["B", 0.2901, 0.9108, 0.9441], ["O", 0.4685, 0.4563, 0.473], ["B", 0.2379, 0.6114, 0.7792], ["O", 0.8421, 0.1927, 0.4797], ["O", 0.9819, 0.7154, 0.5606], ["O", 0.7391, 0.96, 0.8065], ["B", 0.7768, 0.5882, 0.6206], ["O", 0.3302, 0.3453, 0.4437], ["B", 0.1231, 0.1302, 0.8218], ["O", 0.1832, 0.4898, 0.6426], ["O", 0.5229, 0.5941, 0.6426], ["O", 0.9915, 0.4486, 0.6666], ["B", 0.4998, 0.2401, 0.5376], ["O", 0.8346, 0.1775, 0.6231], ["B", 0.5389, 0.4359, 0.5103], ["O", 0.7594, 0.4157, 0.8093], ["B", 0.3278, 0.3257, 0.9507], ["B", 0.707, 0.0024, 0.9116], ["O", 0.0092, 0.1386, 0.8216], ["O", 0.9763, 0.5419, 0.8286], ["O", 0.8717, 0.3503, 0.4425], ["O", 0.4605, 0.1365, 0.5254], ["B", 0.7152, 0.5369, 0.4803], ["B", 0.9177, 0.2528, 0.6149], ["O", 0.4704, 0.7888, 0.874], ["O", 0.9506, 0.526, 0.5426], ["O", 0.7084, 0.5193, 0.6418], ["B", 0.0762, 0.532, 0.8094], ["B", 0.2369, 0.1983, 0.7625], ["B", 0.9325, 0.1263, 0.7927], ["B", 0.1171, 0.2611, 0.5898], ["O", 0.7038, 0.2668, 0.6646], ["B", 0.7257, 0.2101, 0.632], ["O", 0.8307, 0.1801, 0.7957], ["B", 0.9242, 0.4582, 0.6345], ["O", 0.1671, 0.4878, 0.7032], ["O", 0.3199, 0.0809, 0.4813], ["B", 0.3604, 0.4522, 0.5411], ["O", 0.0648, 0.7029, 0.9334], ["O", 0.9931, 0.8881, 0.5016], ["O", 0.1896, 0.7235, 0.4709], ["O", 0.0326, 0.3379, 0.9386], ["O", 0.2861, 0.778, 0.702], ["B", 0.7321, 0.6775, 0.8775], ["O", 0.6822, 0.5811, 0.4457], ["O", 0.7048, 0.9465, 0.8767], ["B", 0.0093, 0.7527, 0.9026], ["O", 0.6429, 0.2013, 0.7725], ["O", 0.6491, 0.4841, 0.5057], ["O", 0.4715, 0.4815, 0.5405], ["B", 0.7429, 0.3578, 0.9036], ["O", 0.4683, 0.1889, 0.6382], ["O", 0.6391, 0.1511, 0.9735], ["O", 0.5148, 0.0384, 0.4704], ["O", 0.0065, 0.6988, 0.869], ["B", 0.8904, 0.4829, 0.5143], ["O", 0.353, 0.4034, 0.9787], ["B", 0.5629, 0.1984, 0.7442], ["O", 0.8407, 0.8436, 0.6531], ["O", 0.2933, 0.4733, 0.5714], ["B", 0.1045, 0.0388, 0.9542], ["O", 0.4603, 0.8908, 0.5701], ["B", 0.1609, 0.8994, 0.6199], ["O", 0.7086, 0.9396, 0.9428], ["B", 0.8707, 0.3057, 0.4787], ["O", 0.182, 0.9615, 0.9416], ["O", 0.8901, 0.5635, 0.623], ["B", 0.2845, 0.1, 0.8631], ["B", 0.9535, 0.9152, 0.9423], ["O", 0.2768, 0.1426, 0.7312], ["B", 0.9172, 0.3687, 0.9419], ["O", 0.3563, 0.5422, 0.6772], ["O", 0.8306, 0.5469, 0.4882], ["O", 0.651, 0.115, 0.4328], ["O", 0.8228, 0.6207, 0.8622], ["O", 0.6044, 0.7531, 0.5582], ["B", 0.6775, 0.4305, 0.8363], ["O", 0.8798, 0.3631, 0.9784], ["B", 0.4156, 0.6167, 0.6539], ["O", 0.1693, 0.0711, 0.4381], ["O", 0.2811, 0.5046, 0.7739], ["O", 0.094, 0.8148, 0.6057], ["O", 0.6705, 0.856, 0.6111], ["B", 0.746, 0.6486, 0.9497], ["B", 0.227, 0.0793, 0.5924], ["O", 0.482, 0.6603, 0.824], ["O", 0.1338, 0.1188, 0.9809], ["O", 0.6884, 0.3852, 0.8717], ["B", 0.6286, 0.0789, 0.4683], ["O", 0.0881, 0.5509, 0.4586], ["O", 0.3279, 0.9344, 0.4353], ["B", 0.1776, 0.4702, 0.5748], ["B", 0.5307, 0.5684, 0.807], ["O", 0.8915, 0.8857, 0.4428], ["B", 0.5374, 0.6314, 0.7387], ["O", 0.882, 0.0447, 0.5238], ["B", 0.0187, 0.6055, 0.5593], ["B", 0.7207, 0.9582, 0.8406], ["B", 0.767, 0.479, 0.7779], ["O", 0.1095, 0.4252, 0.7975], ["B", 0.958, 0.8325, 0.4699], ["O", 0.3662, 0.7162, 0.6431], ["O", 0.1147, 0.5873, 0.9818], ["O", 0.3847, 0.0894, 0.8697], ["O", 0.3278, 0.8601, 0.9121], ["B", 0.2692, 0.0224, 0.4516], ["O", 0.654, 0.8055, 0.4726], ["O", 0.4072, 0.0675, 0.6875], ["O", 0.6446, 0.1882, 0.6053], ["B", 0.7484, 0.1585, 0.769], ["O", 0.469, 0.1325, 0.7484], ["O", 0.1405, 0.6248, 0.8003], ["B", 0.3853, 0.117, 0.7217], ["B", 0.1315, 0.3943, 0.9287], ["O", 0.698, 0.0673, 0.4985], ["O", 0.5461, 0.3114, 0.5121], ["O", 0.9926, 0.0269, 0.9437], ["O", 0.458, 0.721, 0.9371], ["O", 0.9642, 0.8565, 0.9087], ["O", 0.1895, 0.1363, 0.7907], ["B", 0.7189, 0.5668, 0.7404], ["O", 0.9581, 0.0598, 0.7617], ["O", 0.2089, 0.192, 0.5845], ["B", 0.1037, 0.5955, 0.9434], ["O", 0.5257, 0.558, 0.7686], ["B", 0.9344, 0.6214, 0.853], ["O", 0.4849, 0.8151, 0.5091], ["O", 0.2875, 0.7021, 0.7629], ["B", 0.8758, 0.0417, 0.7349], ["B", 0.9426, 0.9479, 0.5305], ["O", 0.6411, 0.6262, 0.7201], ["O", 0.2475, 0.3126, 0.7643], ["O", 0.3472, 0.9109, 0.9774], ["B", 0.2491, 0.509, 0.675], ["O", 0.7744, 0.0961, 0.737], ["O", 0.2413, 0.8731, 0.6459], ["O", 0.6844, 0.3037, 0.9325], ["O", 0.9895, 0.7238, 0.4629], ["O", 0.9612, 0.9133, 0.5666], ["O", 0.461, 0.9897, 0.6287], ["O", 0.0217, 0.2135, 0.6053], ["O", 0.8523, 0.6094, 0.9589], ["O", 0.6635, 0.6331, 0.9777], ["O", 0.8928, 0.3656, 0.5104], ["B", 0.5176, 0.822, 0.5462], ["B", 0.7387, 0.8892, 0.6392], ["B", 0.3648, 0.3964, 0.4752], ["O", 0.4, 0.2385, 0.9467], ["O", 0.1162, 0.3727, 0.5798], ["B", 0.5975, 0.5089, 0.6516], ["B", 0.3447, 0.7247, 0.7303], ["O", 0.1238, 0.5086, 0.9192], ["O", 0.8904, 0.3661, 0.6154], ["O", 0.579, 0.4871, 0.8294], ["O", 0.91, 0.8702, 0.9745], ["B", 0.4296, 0.0845, 0.4935], ["O", 0.5635, 0.4151, 0.6708], ["B", 0.6142, 0.3165, 0.6829], ["O", 0.8976, 0.9673, 0.7059], ["O", 0.7409, 0.6715, 0.5977], ["O", 0.5685, 0.2674, 0.7137], ["B", 0.677, 0.1895, 0.9391]]}, "definitions": "The barrier for holes is the channel's valence edge less the insulator's, and that for electrons is the insulator's conduction edge less the channel's. By our own rule, the glass's valence edge passes over one filled level for every 20 anions, which in oxides usually puts it 0.2 to 0.7 eV under the highest, and with nitrogen can put it further. Its conduction edge passes over up to as many empty levels that are spread over fewer than ten atoms.", "run_times": ["r²SCAN and HSE06 on the channel's crystal in our DFT code (8 atoms): 28 s on 16 vCPUs (AMD EPYC).", "melt, quench and vibrations of the glass with PET-MAD, 6 runs (130 atoms): 1,594 to 1,760 s each on 4 vCPUs (Intel Xeon).", "r²SCAN relaxation of the glass in our DFT code, 6 runs (130 atoms): 505 to 1,236 s each on 16 vCPUs (AMD EPYC, Intel Xeon).", "levels of the glass in our DFT code, once with HSE06 and twice with dielectric-dependent PBE0, 6 runs (130 atoms): 222 to 370 s each on 16 vCPUs (AMD EPYC, Intel Xeon).", "melt and quench of the insulator on the channel with PET-MAD, 10 runs (280 atoms): 940 to 2,915 s each on 16 vCPUs (AMD EPYC, Intel Xeon).", "r²SCAN relaxation of the stack in our DFT code, 10 runs (280 atoms): 222 to 887 s each on 16 vCPUs (AMD EPYC, Intel Xeon)."]}